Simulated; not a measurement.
{"formula": "MgMo2O5", "space_group": "Cmcm", "property": "band gap and magnetic moments under pressure", "method": {"name": "r²SCAN+U (U = 2.7 eV on Mo), from cells of slightly less and more volume with the shape and atoms relaxed, at 0 K", "program": "dft", "known_error": "In our tests of r²SCAN on nine mostly stiff crystals without moments, the gap's dE/d ln V was on average 1.0 eV from the measured one and its dE/dP 7 meV per GPa, though a soft crystal's error per GPa can be many times that, and those tests say nothing of a magnet's slopes."}, "notes": ["The remaining notes are on the crystal's structure and ground state.", "The gap in r²SCAN+U may be too narrow, but a U on Mo or W can also open a gap in a crystal that is really a metal.", "r²SCAN+U can choose the wrong magnetic order, or give one to a crystal that really has none."], "caution": "The crystal's structure or ground state is in some doubt; see the notes after the results.", "values": {"gap_slope_with_pressure_meV_per_GPa": -14.1, "gap_slope_with_log_volume_eV": 2.31, "least_direct_gap_slope_with_log_volume_eV": 2.42, "log_moment_slope_with_log_volume": 0.24, "hydrostatic_bulk_modulus_GPa": 164}, "structure": {"cell": {"a": 3.812, "b": 10.216, "c": 10.335}, "sites": [["Mg", "4c", 0, 0.1883, 0.25], ["Mo", "8f", 0, 0.1332, 0.5689], ["O", "4c", 0, 0.7693, 0.25], ["O", "8f", 0, 0.0448, 0.1152], ["O", "8f", 0, 0.3113, 0.0607]], "relaxed_in": "r²SCAN+U (U = 2.7 eV on Mo)", "starting_structure": "a calculated one from the Alexandria database"}, "ground_state": {"method": "r²SCAN+U", "program": "dft", "energy_above_hull_meV_per_atom": 95, "band_gap_eV": 1.68, "magnetic_order": "antiferromagnetic"}, "notes_on_the_results": {"notes": ["With 2% less and more volume (steps of 0.02 in ln V), and the shape and atoms relaxed, in the same magnetic order, the pressure changes by +3.42 and −3.14 GPa, which is a bulk modulus of 164 GPa. Each 1% of volume changes a by 0.21%, b by 0.30% and c by 0.49%.", "The r²SCAN+U gap changes by −48 meV when squeezed and by +44 meV when stretched, so dE/d ln V is 2.31 eV and dE/dP is −14.1 meV per GPa.", "The least direct gap changes by −51 meV when squeezed and by +46 meV when stretched, so its dE/d ln V is 2.42 eV and its dE/dP is −14.7 meV per GPa.", "The integral of the spin density's size, which is 0.50 μB per atom, changes by −0.47% when squeezed and by +0.48% when stretched, so d ln m/d ln V is 0.24.", "The remaining notes are on the crystal's structure and ground state.", "A U works against bonds between atoms of Mo or W, and favours moments in their place: in our tests with r²SCAN, it removed the pairs of MoO₂'s measured structure, and took the real La₂Mo₂O₇ from 9 to 67 meV per atom above the hull. Here such atoms have moments and lie near enough to bond, so those moments, the structure and any gap may be false, and the crystal may seem more stable than it is."]}, "run_times": {"this_property": ["r²SCAN+U relaxation in a fixed cell, 7 runs (32 atoms, 108 k-points, spin-polarised): from 34 s (1 step) to 2.9 min (6 steps) on 16 vCPUs (AMD EPYC), summing to 11 min.", "r²SCAN+U single point with band energies, 3 runs (32 atoms, 108 k-points, bands at 39 k-points, spin-polarised): 30 to 38 s each on 16 vCPUs (AMD EPYC), summing to 1.7 min.", "Together these used 3.3 vCPU-hours."]}}